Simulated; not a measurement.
{"material": "amorphous Ga₀.₇Al₀.₃O₀.₉₁N₀.₃₉ on GaN", "family": "amorphous insulators on GaN and silicon carbide", "design": {"channel": "GaN", "host": "Ga", "guest": "Al", "share": 0.3, "nitrogen": 0.3}, "what": "one cell of amorphous Ga₀.₇Al₀.₃O₀.₉₁N₀.₃₉", "formula": "Al17Ga39N22O51", "method": "Quenched from the melt with the learned potential PET-MAD, which also gave the vibrations, and relaxed with its cell in r²SCAN (our DFT code). The gap with vibrations is from one snapshot, so its difference from the gap at rest is noisy. A gap is at Γ. It passes over one filled level for every 20 anions, and up to as many empty ones that are spread over fewer than ten atoms. The optical permittivity is from r²SCAN in VASP.", "check_against_measurements": {"summary": "Barriers for holes were compared with 18 photoemission values from three groups, mostly of simple oxides on GaN. A change of insulator within one group's values was 0.63 eV off, against 1.03 eV for predicting no change, but among the metal oxides alone it was hardly better than predicting no change. Barriers for electrons failed the same check (1.6 eV off, no better than no change), and oxynitrides, the interface's own dipole and the other properties are unchecked.", "properties": {"barrier for holes": {"bar": "missed, with an error in a change of 0.63 eV, where 0.5 was allowed and predicting no change gives 1.03", "least_change_taken_as_resolved": "0.65 eV"}}, "failed": {"barrier for electrons": "an error in a change of 1.63 eV, against a bar of 0.50 and 1.60 for predicting no change"}}, "known_limit": "Against 12 measured cases on GaN and SiC, ten of this method's conduction edges were within about 0.8 eV, as often high as low. MgO's was about 3 eV too low, and that of an oxide of Al and Ti 1.5 eV too high. So a change in the barrier for electrons between insulators was no better than predicting none.", "caveats": ["By our own rule, a cell is partly crystallised if its cations' strongest Bragg peak is over half a perfect crystal's. Glassy ones have 0.15 to 0.4 of it, and some lie between.", "The hybrid's gaps of these glasses can miss those of real films by about 2 eV either way. Silica's is 9.9 eV against a measured 8.9 (Afanas'ev and Stesmans, 2000), and MgO's barriers on GaN are 2.3 eV for holes and 0.1 for electrons, against a measured 1.2 and 2.8 (Supardan and colleagues, 2019)."], "quench_ps": 14.4, "partly_crystallised": false, "density_g_cm3": 4.005, "optical_permittivity_zz": 3.389, "gap_ev": {"r2scan": 2.381, "hse06": 3.355, "dielectric_dependent_pbe0": 4.492, "dielectric_dependent_pbe0_with_vibrations": 4.13}, "cations": {"Al": {"anions_around": 4.176, "median_bond_angstrom": 1.803}, "Ga": {"anions_around": 3.949, "median_bond_angstrom": 1.892}}, "largest_force_left_ev_angstrom": 0.024, "structure_from_learned_potential": {"lattice_angstrom": [[12.132, 0.0, 0.0], [0.0, 12.132, 0.0], [0.0, 0.0, 12.132]], "sites_fractional": [["O", 0.6444, 0.7516, 0.8541], ["Ga", 0.5635, 0.3152, 0.9709], ["O", 0.8327, 0.3795, 0.4881], ["Ga", 0.8279, 0.8496, 0.1467], ["O", 0.6695, 0.3898, 0.6595], ["O", 0.1274, 0.7153, 0.3056], ["O", 0.2854, 0.8414, 0.15], ["O", 0.4314, 0.0467, 0.7907], ["Al", 0.4241, 0.1176, 0.5731], ["Ga", 0.1872, 0.0606, 0.3758], ["O", 0.3057, 0.5935, 0.0842], ["O", 0.0348, 0.2782, 0.9521], ["N", 0.8185, 0.1876, 0.0056], ["O", 0.2929, 0.5547, 0.8402], ["Ga", 0.3507, 0.4541, 0.0973], ["O", 0.5228, 0.5988, 0.4317], ["Ga", 0.1017, 0.4072, 0.0152], ["O", 0.2501, 0.8447, 0.7624], ["Al", 0.7003, 0.1322, 0.544], ["Ga", 0.7597, 0.247, 0.1346], ["Al", 0.5834, 0.5016, 0.7095], ["Ga", 0.3703, 0.6999, 0.1616], ["Ga", 0.5769, 0.0223, 0.7336], ["Ga", 0.7906, 0.8293, 0.41], ["Ga", 0.964, 0.1689, 0.0245], ["Al", 0.7614, 0.0474, 0.3429], ["N", 0.0611, 0.9126, 0.5933], ["Al", 0.9842, 0.6888, 0.2969], ["Ga", 0.9669, 0.4322, 0.2437], ["Ga", 0.0988, 0.0556, 0.6227], ["O", 0.2897, 0.9432, 0.3675], ["N", 0.0471, 0.1522, 0.1512], ["O", 0.3334, 0.6765, 0.3207], ["O", 0.9337, 0.7704, 0.4045], ["Al", 0.9526, 0.2186, 0.2617], ["O", 0.4473, 0.4594, 0.2214], ["O", 0.8557, 0.9678, 0.4489], ["O", 0.0958, 0.6727, 0.7294], ["N", 0.4921, 0.9824, 0.2057], ["Al", 0.2149, 0.2359, 0.7171], ["Ga", 0.7494, 0.3301, 0.3724], ["N", 0.2375, 0.7514, 0.5274], ["N", 0.4582, 0.4065, 0.7099], ["O", 0.4314, 0.1156, 0.4262], ["Ga", 0.6035, 0.8572, 0.1909], ["Ga", 0.4771, 0.7227, 0.3512], ["Ga", 0.0955, 0.2761, 0.4499], ["Ga", 0.7065, 0.1367, 0.9182], ["O", 0.7526, 0.5714, 0.433], ["Ga", 0.4762, 0.052, 0.9369], ["O", 0.6013, 0.6248, 0.6412], ["O", 0.0831, 0.6734, 0.9733], ["O", 0.1858, 0.5271, 0.4527], ["O", 0.8091, 0.1762, 0.6298], ["Ga", 0.444, 0.9794, 0.3512], ["N", 0.6955, 0.7742, 0.5162], ["Ga", 0.311, 0.2396, 0.9891], ["O", 0.6926, 0.131, 0.2169], ["O", 0.9815, 0.5656, 0.5816], ["Ga", 0.6874, 0.7586, 0.6862], ["Ga", 0.8899, 0.2988, 0.6076], ["O", 0.024, 0.3619, 0.5468], ["Ga", 0.338, 0.8589, 0.5111], ["Al", 0.7466, 0.6427, 0.8685], ["Ga", 0.1913, 0.8508, 0.2697], ["O", 0.3387, 0.2209, 0.6275], ["N", 0.0644, 0.3162, 0.3057], ["O", 0.268, 0.2868, 0.8443], ["N", 0.6415, 0.0072, 0.8714], ["Al", 0.7414, 0.3854, 0.7896], ["O", 0.2612, 0.1776, 0.2954], ["O", 0.0083, 0.4875, 0.1079], ["O", 0.4763, 0.2405, 0.2331], ["O", 0.6963, 0.8516, 0.0614], ["N", 0.4772, 0.8535, 0.4401], ["N", 0.5681, 0.1443, 0.6301], ["O", 0.2248, 0.3936, 0.6457], ["O", 0.9343, 0.9437, 0.1027], ["Ga", 0.9591, 0.6312, 0.0401], ["O", 0.0658, 0.2395, 0.7152], ["N", 0.5164, 0.7323, 0.2038], ["N", 0.421, 0.3693, 0.9786], ["Ga", 0.1656, 0.251, 0.1984], ["Al", 0.6197, 0.8675, 0.9389], ["O", 0.7362, 0.1866, 0.4158], ["O", 0.8799, 0.3714, 0.7515], ["Al", 0.3591, 0.364, 0.5919], ["O", 0.5679, 0.1584, 0.0196], ["O", 0.6435, 0.3481, 0.1003], ["N", 0.3465, 0.0916, 0.0193], ["N", 0.8452, 0.3256, 0.242], ["Ga", 0.8842, 0.5238, 0.4717], ["Ga", 0.3729, 0.957, 0.0972], ["Al", 0.2203, 0.6579, 0.4116], ["O", 0.0798, 0.465, 0.8734], ["Ga", 0.305, 0.9773, 0.7445], ["O", 0.9595, 0.5496, 0.3366], ["Al", 0.3882, 0.2349, 0.3523], ["Al", 0.6009, 0.8884, 0.5187], ["Al", 0.5538, 0.3635, 0.2108], ["N", 0.6514, 0.2741, 0.8485], ["N", 0.3946, 0.3552, 0.4455], ["N", 0.8168, 0.6948, 0.7434], ["Ga", 0.1571, 0.6081, 0.8632], ["Al", 0.648, 0.6325, 0.5013], ["O", 0.6757, 0.5129, 0.8301], ["N", 0.1327, 0.1388, 0.4954], ["Ga", 0.565, 0.28, 0.7102], ["N", 0.2266, 0.3436, 0.0886], ["N", 0.0827, 0.9559, 0.3134], ["Ga", 0.5504, 0.1199, 0.1699], ["Ga", 0.0165, 0.3385, 0.8135], ["O", 0.8272, 0.6122, 0.9788], ["Al", 0.9935, 0.0167, 0.2071], ["Ga", 0.1195, 0.4828, 0.5752], ["O", 0.8943, 0.0919, 0.2869], ["O", 0.6168, 0.3937, 0.336], ["Ga", 0.1584, 0.7982, 0.6517], ["Ga", 0.4761, 0.4649, 0.3808], ["O", 0.1988, 0.0857, 0.7335], ["O", 0.5928, 0.8891, 0.6645], ["Ga", 0.3553, 0.421, 0.8348], ["Ga", 0.9497, 0.6604, 0.6969], ["Ga", 0.9977, 0.91, 0.4514], ["O", 0.6527, 0.0121, 0.4653], ["N", 0.7378, 0.8912, 0.2741], ["O", 0.9206, 0.7182, 0.1686], ["O", 0.4813, 0.9028, 0.9893], ["O", 0.3617, 0.9862, 0.5954]]}, "structure_after_r2scan": {"lattice_angstrom": [[12.173, 0.001, -0.049], [0.001, 11.922, 0.032], [-0.049, 0.032, 12.29]], "sites_fractional": [["O", 0.6459, 0.7513, 0.8556], ["Ga", 0.5631, 0.3158, 0.9724], ["O", 0.8312, 0.3798, 0.4917], ["Ga", 0.8254, 0.8487, 0.1485], ["O", 0.6674, 0.3895, 0.6618], ["O", 0.1284, 0.713, 0.3071], ["O", 0.2847, 0.8406, 0.1526], ["O", 0.4312, 0.0457, 0.7913], ["Al", 0.4241, 0.1184, 0.5723], ["Ga", 0.1875, 0.0609, 0.3748], ["O", 0.3037, 0.5939, 0.0854], ["O", 0.0324, 0.2762, 0.9508], ["N", 0.8155, 0.1854, 0.011], ["O", 0.291, 0.5581, 0.8419], ["Ga", 0.3503, 0.4525, 0.096], ["O", 0.5261, 0.5981, 0.4335], ["Ga", 0.1008, 0.4062, 0.0141], ["O", 0.2481, 0.8441, 0.76], ["Al", 0.7012, 0.1331, 0.544], ["Ga", 0.7585, 0.2478, 0.1375], ["Al", 0.5832, 0.5035, 0.711], ["Ga", 0.3698, 0.6977, 0.1656], ["Ga", 0.576, 0.0216, 0.7348], ["Ga", 0.791, 0.8282, 0.4096], ["Ga", 0.9615, 0.1669, 0.0255], ["Al", 0.7621, 0.0489, 0.3434], ["N", 0.0622, 0.9088, 0.5883], ["Al", 0.9853, 0.6884, 0.2966], ["Ga", 0.9677, 0.4335, 0.2414], ["Ga", 0.1018, 0.0537, 0.6166], ["O", 0.2902, 0.9414, 0.3682], ["N", 0.0461, 0.1522, 0.1509], ["O", 0.3343, 0.6729, 0.3228], ["O", 0.934, 0.7692, 0.4023], ["Al", 0.9533, 0.2185, 0.2604], ["O", 0.446, 0.4608, 0.2216], ["O", 0.857, 0.969, 0.4465], ["O", 0.0952, 0.6717, 0.7297], ["N", 0.49, 0.9818, 0.2071], ["Al", 0.2134, 0.2401, 0.7146], ["Ga", 0.7521, 0.3329, 0.3724], ["N", 0.2419, 0.7449, 0.5284], ["N", 0.4571, 0.4089, 0.7115], ["O", 0.4304, 0.1156, 0.4271], ["Ga", 0.6025, 0.8561, 0.192], ["Ga", 0.4779, 0.7219, 0.3526], ["Ga", 0.0987, 0.281, 0.4452], ["Ga", 0.7034, 0.1358, 0.923], ["O", 0.7549, 0.5737, 0.4315], ["Ga", 0.4751, 0.049, 0.9368], ["O", 0.6041, 0.6262, 0.6403], ["O", 0.0827, 0.6792, 0.9726], ["O", 0.1821, 0.5212, 0.4511], ["O", 0.8113, 0.1733, 0.629], ["Ga", 0.4439, 0.9791, 0.3512], ["N", 0.6995, 0.7756, 0.518], ["Ga", 0.3097, 0.2386, 0.9858], ["O", 0.6901, 0.1326, 0.2205], ["O", 0.9815, 0.5697, 0.5805], ["Ga", 0.6906, 0.7603, 0.6854], ["Ga", 0.8941, 0.2968, 0.6087], ["O", 0.0237, 0.3624, 0.5421], ["Ga", 0.3396, 0.857, 0.5112], ["Al", 0.7496, 0.6444, 0.8681], ["Ga", 0.1928, 0.8499, 0.2713], ["O", 0.3388, 0.2218, 0.6279], ["N", 0.0661, 0.3168, 0.3018], ["O", 0.2667, 0.2875, 0.8425], ["N", 0.637, 0.0062, 0.8731], ["Al", 0.741, 0.3843, 0.7892], ["O", 0.2619, 0.1777, 0.2941], ["O", 0.0094, 0.4875, 0.1067], ["O", 0.4751, 0.2409, 0.2349], ["O", 0.6942, 0.8509, 0.0644], ["N", 0.4782, 0.853, 0.4411], ["N", 0.5684, 0.1445, 0.6299], ["O", 0.2243, 0.3951, 0.6453], ["O", 0.9317, 0.9429, 0.1023], ["Ga", 0.9611, 0.6335, 0.0407], ["O", 0.0641, 0.2453, 0.7128], ["N", 0.5155, 0.7298, 0.2068], ["N", 0.4204, 0.3697, 0.9772], ["Ga", 0.1656, 0.2502, 0.196], ["Al", 0.6185, 0.8646, 0.9418], ["O", 0.7398, 0.1874, 0.4169], ["O", 0.879, 0.3715, 0.7504], ["Al", 0.3589, 0.367, 0.592], ["O", 0.5663, 0.1566, 0.0221], ["O", 0.6411, 0.3493, 0.1017], ["N", 0.3442, 0.088, 0.0147], ["N", 0.8456, 0.3273, 0.2427], ["Ga", 0.8861, 0.5239, 0.4707], ["Ga", 0.3734, 0.9557, 0.0979], ["Al", 0.2214, 0.6533, 0.4115], ["O", 0.0774, 0.468, 0.8756], ["Ga", 0.3045, 0.9785, 0.7428], ["O", 0.9596, 0.5484, 0.3371], ["Al", 0.3877, 0.2361, 0.3527], ["Al", 0.6016, 0.8887, 0.5197], ["Al", 0.5537, 0.365, 0.2115], ["N", 0.6491, 0.2739, 0.8505], ["N", 0.3952, 0.3562, 0.4471], ["N", 0.8197, 0.7, 0.7456], ["Ga", 0.1561, 0.6122, 0.8646], ["Al", 0.6511, 0.632, 0.5026], ["O", 0.6775, 0.5143, 0.829], ["N", 0.1338, 0.1405, 0.492], ["Ga", 0.563, 0.2797, 0.7125], ["N", 0.2263, 0.3413, 0.0855], ["N", 0.0832, 0.9556, 0.312], ["Ga", 0.5493, 0.1203, 0.1709], ["Ga", 0.0153, 0.34, 0.8145], ["O", 0.8308, 0.6131, 0.9774], ["Al", 0.9926, 0.0147, 0.206], ["Ga", 0.1177, 0.4842, 0.5757], ["O", 0.893, 0.0907, 0.2829], ["O", 0.6177, 0.3939, 0.3352], ["Ga", 0.1608, 0.7948, 0.6484], ["Ga", 0.4776, 0.4647, 0.38], ["O", 0.1969, 0.0872, 0.729], ["O", 0.5934, 0.8885, 0.6638], ["Ga", 0.3556, 0.4234, 0.835], ["Ga", 0.9496, 0.6635, 0.6957], ["Ga", 0.9981, 0.91, 0.4485], ["O", 0.6537, 0.0129, 0.4654], ["N", 0.7371, 0.8902, 0.2747], ["O", 0.9216, 0.7167, 0.1695], ["O", 0.4809, 0.8988, 0.9927], ["O", 0.3615, 0.9854, 0.596]]}, "run_times": ["r²SCAN and HSE06 on the channel's crystal in our DFT code (4 atoms): 11 s on 16 vCPUs (Intel Xeon).", "melt, quench and vibrations of the glass with PET-MAD, 6 runs (129 atoms): 3,050 to 4,004 s each on 4 vCPUs (AMD EPYC).", "r²SCAN relaxation of the glass in our DFT code, 6 runs (129 atoms): 147 to 541 s each on 16 vCPUs (AMD EPYC, Intel Xeon).", "levels of the glass in our DFT code, once with HSE06 and twice with dielectric-dependent PBE0, 6 runs (129 atoms): 323 to 1,130 s each on 16 vCPUs (AMD EPYC, Intel Xeon).", "melt and quench of the insulator on the channel with PET-MAD, 10 runs (314 atoms): 800 to 1,915 s each on 16 vCPUs (AMD EPYC, Intel Xeon).", "r²SCAN relaxation of the stack in our DFT code, 10 runs (404 atoms): 433 to 1,512 s each on 16 vCPUs (Intel Xeon)."]}